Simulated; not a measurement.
{"formula": "CrAmOS2", "space_group": "C2/m", "property": "magnetic ground state among collinear orders", "method": {"name": "r²SCAN", "program": "dft", "known_error": "On compounds of Ce, Yb and the actinides in our tests, it told rightly whether a magnet has a net moment or is an antiferromagnet in 29 of 41, and gave moments to 30 of 43 that have no magnetic order."}, "notes": ["The moments are spins alone, and a site's is that within a sphere whose radius is about 0.4 of its atom's shortest bond.", "A label such as Cr1 counts that element's sites, in the structure's order.", "The values with spin–orbit coupling rest on a further run, with no atom moved and the spins started along c. All the others leave it out.", "Nearly all the compounds of Am from which the hull is built are copies of like elements' compounds, so a missing competing phase is likelier than usual.", "A partly filled 5f shell has several states in r²SCAN, and a calculation can end in one that is up to 0.1 eV per atom above the lowest, with another gap and another ranking of the magnetic orders. In our tests against measurement, r²SCAN bound trivalent americium too weakly, by about 0.8 eV for each Am atom, and tetravalent by 0.4. So it can make americium divalent where it really isn't.", "The moments on americium are the spins alone, without the orbital moment. In trivalent americium, the usual kind, the orbital moment cancels the spin, so americium may really have no moment.", "r²SCAN puts the filled 5f levels of americium too high and the empty ones too low, so the real gap may be much wider than r²SCAN's.", "The ground state's two gaps alone don't show whether spin–orbit coupling has inverted the bands."], "caution": "Some of these results are doubtful; see the notes after them.", "values": {"magnetic_order": "ferromagnetic", "kind_of_order_is_decided_in_this_method": true, "net_moment_μB_per_formula_unit": 9.0, "magnetisation_T": 1.27, "site_moments_μB": {"Cr1": 2.79, "Cr2": 2.43, "Am": 5.43, "O": -0.03, "S1": -0.08, "S2": -0.11}, "with_spin_orbit": {"sizes_of_spin_moments_μB": {"Cr": {"from": 2.44, "to": 2.8}, "Am": 5.23}, "net_spin_moment_μB_per_formula_unit": 8.84}, "without_it_on_the_same_k_points": {"sizes_of_spin_moments_μB": {"Cr": {"from": 2.43, "to": 2.79}, "Am": 5.43}, "net_spin_moment_μB_per_formula_unit": 9.0}, "list_of_orders": [{"order": "parallel spins", "energy_meV_per_magnetic_atom": 0}, {"order": "spins opposed in none of the Am–Cr2 pairs at 3.46 Å, none of the Am–Cr1 pairs at 3.46 Å, half of the Am–Cr2 pairs at 3.60 Å, none of the Am–Cr1 pairs at 5.06 Å and half of the Am–Am pairs at 5.97 Å", "energy_meV_per_magnetic_atom": 10.0}, {"order": "spins opposed in all of the Am–Cr2 pairs at 3.46 Å, none of the Am–Cr1 pairs at 3.46 Å, none of the Am–Cr2 pairs at 3.60 Å, none of the Am–Cr1 pairs at 5.06 Å and all of the Am–Am pairs at 5.97 Å", "energy_meV_per_magnetic_atom": 11.8}, {"order": "spins opposed in none of the Am–Cr2 pairs at 3.46 Å, all of the Am–Cr1 pairs at 3.46 Å, all of the Am–Cr2 pairs at 3.60 Å, all of the Am–Cr1 pairs at 5.06 Å and all of the Am–Am pairs at 5.97 Å", "energy_meV_per_magnetic_atom": 16.8}, {"order": "Am opposed to Cr (spins opposed in all of the Am–Cr2 pairs at 3.46 Å, all of the Am–Cr1 pairs at 3.46 Å, all of the Am–Cr2 pairs at 3.60 Å, all of the Am–Cr1 pairs at 5.06 Å and none of the Am–Am pairs at 5.97 Å)", "energy_meV_per_magnetic_atom": 27}]}, "structure": {"cell": {"a": 11.353, "b": 3.687, "c": 7.896, "beta": 90.63}, "sites": [["Cr", "2a", 0, 0, 0], ["Cr", "2d", 0, 0.5, 0.5], ["Am", "4i", 0.2298, 0, 0.2923], ["O", "4i", 0.333, 0, 0.5596], ["S", "4i", 0.0444, 0, 0.6986], ["S", "4i", 0.3631, 0, 0.9698]], "relaxed_in": "r²SCAN", "starting_structure": "a guess, made by putting other elements into another crystal's structure, with its cell estimated from like compounds, by learned potentials and a fit to DFT's volumes"}, "ground_state": {"method": "r²SCAN", "program": "dft", "energy_above_hull_meV_per_atom": 0}, "notes_on_the_results": {"notes": ["By their coarse meshes of k-points, the list's energies can be several meV off.", "The pairs that S bridges at over 140° are Am–S–Cr at 5.06 Å (140°); and Am–S–Am at 5.97 Å (144°).", "This is the lowest state found from 13 collinear starts. The list's distances and energies, per Cr or Am atom, are from rougher runs with fewer k-points, on the structure relaxed from parallel spins. With the full k-points, and relaxed only where that promised a gain, the best other state of short period (spins opposed in all of the Am–Cr2 pairs at 3.46 Å, none of Am–Cr1 at 3.46 Å, none of Am–Cr2 at 3.60 Å, none of Am–Cr1 at 5.06 Å and all of Am–Am at 5.97 Å) lies 11.7 meV per Cr or Am atom higher. An order that turns over less often, as with two layers up and two down, or unevenly, as with one spin in four, lies closer to parallel spins, at +10.0 meV per Cr or Am atom in the rougher runs, but isn't counted as the best other state. The list leaves out further states, from +16.0 up."]}}